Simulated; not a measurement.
{"material": "amorphous Si₅₅H₃₁N₈O₆ at 1.809 g/cm³", "family": "covalent amorphous films", "design": {"base": "Si", "second": "O", "second_percent": 6, "third": "H", "third_percent": 31, "fourth": "N", "fourth_percent": 8, "packing": 80}, "nominal_atomic_percent": {"H": 31.0, "N": 8.0, "O": 6.0, "Si": 55.0}, "method": "One cell of this glass, which learned potentials quenched from the melt and DFT then relaxed. One cell's values scatter about the glass's. Springs hindered gas molecules from forming while it was hot, and O from bonding to C or H. The density is an input. So fast a quench leaves far more dangling bonds than a real film has, and the composition may really crystallise or unmix. VASP then calculated the cells in r²SCAN+rVV10 at one k-point, without spin. A cell counts as relaxed if no force is over 0.15 eV/Å. A learned potential proposes how the ions follow a strain or a field, and directions in which it slides are pinned. That can leave one cell's modulus a fifth too high. The moduli are Voigt's averages, an upper bound. Neighbours are counted within 0.4 Å of the sum of their covalent radii but not across four-membered rings, and their means are over the atoms other than hydrogen. The mean bond length averages each kind of bond's median, and leaves out bonds to hydrogen. The formation energy is from the elements' crystals and molecules, whose runs had their own cutoff and k-meshes, with no correction. The electrons' responses are plain r²SCAN's. The spectrum is of independent electrons on a finer mesh, with the empty bands raised by HSE06's shift. The index is at 633 nm, from ε∞ in a finite field, with that spectrum's dispersion. A defect's absorption can pull a cell's index below √ε∞.", "check_against_measurements": {"summary": "Against measurements on deposited films, at their measured densities, this method's mean error, and its root-mean-square error in a change, were: Young's modulus 15% high and 31% (9 cases, and 4 with no value); index 31% high and 76% (10 cases, and 7 with no value); dielectric constant κ 4% low and 23% (13 cases, and 1 with no value). Over amorphous materials of all sorts, they were 1% high and 2% for 50 bond lengths, and 1% high and 13% for 53 coordination numbers. The index did no better than predicting no change. No formation energy or thermal conductivity was compared.", "properties": {"Young's modulus": {"bar": "missed, with an error in a change of 31%, against a bar of 22% and 143% for predicting no change", "least_change_taken_as_resolved": "37%"}, "dielectric constant κ": {"bar": "missed, with an error in a change of 23%, against a bar of 15% and 40% for predicting no change", "least_change_taken_as_resolved": "27%"}, "mean bond length": {"bar": "missed, with an error in a change of 2.7% among films, against a bar of 2% and 22% for predicting no change", "least_change_taken_as_resolved": "4%"}, "mean coordination number": {"bar": "missed, with an error in a change of 13% (15% among films), against a bar of 10% and 69% for predicting no change", "least_change_taken_as_resolved": "17%"}}, "failed": {"refractive index": "an error in a change of 76%, against a bar of 3.5% and 18% for predicting no change"}}, "caution": "Some of these results are doubtful; see the notes after them.", "atoms_in_the_cell": {"H": 40, "N": 10, "O": 8, "Si": 70}, "density_g_per_cm3": 1.809, "youngs_modulus_gpa": 52.078, "mean_coordination": 3.705, "mean_bond_length_angstrom": 2.181, "formation_energy_ev_per_atom": -0.242, "pressure_gpa": -0.529, "static_dielectric_constant": 7.832, "refractive_index": 2.869, "bulk_modulus_gpa": 31.746, "shear_modulus_gpa": 21.229, "electronic_dielectric_constant": 6.295, "hse06_gap_between_levels_at_gamma_ev": 1.782, "failures": [], "structure_from_the_learned_potential": {"cubic_cell_side_angstrom": 12.781, "positions_angstrom": {"H": [[8.469, 1.898, 0.589], [2.735, 5.838, 5.801], [2.767, 6.943, 2.551], [0.333, 10.572, 4.623], [4.631, 3.377, 6.391], [0.439, 0.91, 6.073], [6.722, 3.17, 1.915], [2.94, 1.141, 5.721], [6.986, 12.258, 1.993], [10.729, 11.139, 1.722], [4.589, 4.511, 2.442], [9.417, 10.2, 3.801], [2.463, 0.39, 0.909], [5.046, 11.776, 3.886], [5.56, 6.782, 3.005], [1.585, 2.922, 3.31], [1.652, 5.456, 4.082], [9.431, 1.177, 4.898], [3.453, 3.138, 8.499], [11.078, 1.975, 2.582], [12.371, 5.429, 5.782], [3.376, 12.437, 10.462], [0.714, 11.631, 10.74], [7.532, 9.429, 5.235], [11.43, 0.293, 7.043], [2.881, 0.571, 3.191], [4.55, 11.252, 0.196], [9.893, 9.426, 5.516], [5.611, 5.862, 4.93], [5.266, 1.258, 4.624], [5.42, 1.835, 0.512], [11.149, 4.317, 2.154], [6.333, 10.104, 2.998], [1.683, 12.669, 4.09], [3.267, 10.223, 3.45], [4.226, 4.459, 4.054], [11.679, 2.974, 8.494], [11.04, 0.547, 0.94], [8.847, 3.163, 3.034], [5.081, 2.78, 10.176]], "N": [[2.684, 0.034, 4.026], [5.43, 1.499, 8.019], [3.751, 12.467, 9.514], [2.824, 1.508, 6.673], [1.533, 4.876, 1.558], [6.564, 12.465, 9.846], [11.427, 6.024, 8.082], [3.84, 4.509, 3.121], [4.906, 1.924, 10.703], [1.161, 0.022, 8.469]], "O": [[12.769, 7.157, 1.347], [9.037, 5.84, 1.638], [8.408, 9.539, 1.642], [8.878, 7.706, 3.491], [0.29, 8.165, 3.787], [10.939, 8.819, 2.302], [9.044, 5.152, 4.287], [11.119, 6.402, 3.257]], "Si": [[6.998, 1.815, 7.239], [0.329, 3.303, 8.172], [7.052, 11.3, 8.607], [4.93, 4.757, 11.888], [4.087, 2.416, 7.379], [3.094, 5.292, 10.501], [9.501, 6.219, 3.154], [1.202, 3.184, 1.895], [6.91, 8.643, 6.333], [12.012, 7.638, 2.676], [6.007, 7.263, 1.674], [4.389, 8.596, 9.262], [0.055, 5.418, 7.205], [5.609, 8.649, 11.326], [9.511, 9.331, 11.311], [7.224, 12.414, 11.473], [0.799, 1.922, 11.409], [2.298, 7.031, 11.915], [10.251, 6.798, 7.005], [4.46, 2.451, 12.326], [2.221, 6.547, 7.001], [7.853, 3.963, 7.75], [7.798, 7.713, 11.595], [8.642, 5.434, 5.896], [11.536, 2.911, 12.153], [1.229, 3.895, 10.247], [6.625, 1.813, 4.902], [7.868, 1.941, 12.005], [0.771, 5.993, 0.475], [9.422, 9.111, 2.835], [12.314, 5.02, 11.445], [0.942, 8.564, 10.775], [11.037, 8.862, 6.267], [2.478, 5.523, 2.868], [10.699, 0.236, 10.071], [11.449, 8.557, 10.214], [1.22, 1.306, 7.271], [3.674, 11.402, 4.274], [0.25, 9.167, 5.133], [10.024, 12.266, 1.069], [6.731, 9.517, 1.69], [5.438, 9.903, 7.606], [5.879, 10.677, 12.59], [8.299, 12.574, 7.102], [10.977, 6.156, 9.791], [7.745, 6.051, 0.586], [8.304, 0.177, 4.789], [1.994, 8.872, 6.714], [7.595, 2.416, 2.862], [11.661, 3.012, 1.697], [10.48, 12.313, 7.901], [8.822, 9.835, 9.165], [8.446, 7.936, 7.979], [4.543, 7.02, 12.676], [3.902, 6.349, 8.628], [3.517, 10.698, 6.514], [6.516, 6.423, 5.977], [8.227, 0.168, 2.447], [9.456, 11.655, 11.659], [7.575, 6.525, 9.575], [2.329, 1.781, 0.361], [0.313, 0.098, 10.022], [11.001, 10.049, 8.275], [7.295, 4.29, 11.74], [5.165, 0.669, 9.528], [9.8, 2.324, 10.73], [6.031, 5.543, 8.081], [2.578, 11.741, 8.455], [8.95, 4.517, 9.841], [2.139, 9.49, 9.063]]}}, "structure_relaxed_by_dft": {"cubic_cell_side_angstrom": 12.781, "positions_angstrom": {"H": [[8.411, 1.717, 0.707], [3.084, 5.846, 5.69], [2.816, 6.878, 2.515], [0.485, 10.592, 4.603], [4.561, 3.393, 6.451], [0.373, 0.889, 6.082], [6.697, 3.128, 1.925], [2.889, 1.105, 5.756], [7.026, 12.317, 1.849], [10.843, 11.247, 1.723], [4.691, 4.527, 2.482], [9.396, 10.221, 3.774], [2.219, 0.34, 0.86], [4.969, 11.75, 3.769], [5.626, 6.764, 3.06], [1.555, 2.877, 3.298], [1.714, 5.392, 4.097], [9.012, 1.232, 4.953], [3.362, 3.134, 8.544], [10.89, 2.079, 2.528], [12.533, 5.449, 5.673], [3.348, 12.371, 10.511], [0.704, 11.701, 10.814], [7.664, 9.472, 5.294], [11.294, 0.597, 7.088], [2.795, 0.576, 3.206], [4.506, 11.098, 0.172], [9.987, 9.548, 5.466], [5.771, 5.778, 5.011], [4.971, 1.205, 4.536], [5.291, 1.769, 0.604], [11.2, 4.43, 2.185], [6.363, 10.108, 2.982], [1.62, 12.687, 4.155], [3.174, 10.18, 3.501], [4.093, 4.094, 3.977], [11.624, 3.14, 8.436], [11.036, 0.646, 0.854], [8.687, 3.201, 3.288], [5.064, 2.759, 10.262]], "N": [[2.621, 0.013, 4.032], [5.337, 1.467, 8.036], [3.71, 12.43, 9.556], [2.75, 1.498, 6.697], [1.488, 4.848, 1.562], [6.532, 12.473, 9.864], [11.798, 6.283, 8.013], [3.867, 4.463, 3.063], [4.847, 1.892, 10.761], [1.115, 0.02, 8.502]], "O": [[0.018, 7.183, 1.34], [9.011, 5.771, 1.681], [8.436, 9.536, 1.595], [8.887, 7.714, 3.461], [0.319, 8.188, 3.778], [10.963, 8.849, 2.297], [9.13, 5.184, 4.35], [11.136, 6.434, 3.236]], "Si": [[6.848, 1.723, 7.136], [0.3, 3.357, 8.13], [7.044, 11.302, 8.636], [4.826, 4.7, 11.971], [4.0, 2.41, 7.413], [3.095, 5.279, 10.482], [9.522, 6.225, 3.171], [1.13, 3.16, 1.894], [7.039, 8.646, 6.363], [12.037, 7.668, 2.665], [6.037, 7.243, 1.713], [4.455, 8.567, 9.234], [0.285, 5.456, 7.071], [5.682, 8.568, 11.305], [9.498, 9.355, 11.322], [7.169, 12.383, 11.499], [0.696, 2.004, 11.391], [2.364, 7.002, 11.945], [10.432, 6.877, 7.03], [4.357, 2.383, 12.391], [2.468, 6.509, 6.872], [7.726, 3.81, 7.656], [7.889, 7.618, 11.567], [8.788, 5.425, 5.978], [11.461, 3.055, 12.146], [1.172, 3.964, 10.225], [6.361, 1.643, 4.838], [7.805, 1.852, 12.125], [0.782, 6.0, 0.474], [9.438, 9.125, 2.814], [12.295, 5.156, 11.412], [0.967, 8.213, 10.481], [11.108, 8.967, 6.243], [2.499, 5.468, 2.85], [10.633, 0.23, 10.096], [11.517, 9.009, 10.226], [1.142, 1.299, 7.287], [3.619, 11.392, 4.259], [0.334, 9.192, 5.111], [10.063, 12.325, 1.064], [6.762, 9.496, 1.682], [5.498, 9.886, 7.594], [5.871, 10.6, 12.572], [8.218, 12.55, 7.079], [11.988, 6.791, 9.687], [7.753, 6.002, 0.593], [8.065, 0.053, 4.765], [2.116, 8.827, 6.645], [7.493, 2.404, 2.96], [11.582, 3.092, 1.698], [10.406, 12.476, 7.872], [8.857, 9.885, 9.168], [8.604, 7.941, 8.019], [4.574, 6.984, 12.719], [4.02, 6.313, 8.632], [3.574, 10.715, 6.516], [6.661, 6.426, 6.027], [8.234, 0.191, 2.437], [9.405, 11.661, 11.688], [7.925, 6.392, 9.577], [2.206, 1.748, 0.344], [0.256, 0.128, 10.055], [10.987, 10.236, 8.21], [7.128, 4.138, 11.799], [5.109, 0.657, 9.559], [9.727, 2.29, 10.822], [6.183, 5.565, 8.149], [2.54, 11.728, 8.48], [8.541, 4.119, 9.831], [2.192, 9.426, 8.954]]}}, "notes_on_the_results": {"known_limit": "A later test found that the cells of amorphous Si₅₅H₃₁N₈O₆ at 1.809 g/cm³ (a packing of 80) have partly unmixed. On average, Si is 80% of the atoms in a cell's richer half and 33% in the other, where a random mix would give about 62% and 48%. The means over the cells may therefore depend on their size, and needn't be a uniform film's. "}, "run_times": ["melt and quenches on learned NEPs in LAMMPS, and an anneal on PET-MAD-S 1.6, 6 runs (127 to 129 atoms): 2,988 to 9,094 s each on 4 vCPUs (AMD EPYC, Intel Xeon).", "r²SCAN+rVV10 relaxation in VASP, 6 runs (127 to 129 atoms): 603 to 2,187 s each on 16 vCPUs (AMD EPYC, Intel Xeon).", "r²SCAN response to a field in VASP, 4 runs (127 to 129 atoms): 984 to 2,276 s each on 16 vCPUs (AMD EPYC, Intel Xeon).", "r²SCAN+rVV10 force constants in VASP, 4 runs (127 to 129 atoms): 776 to 1,518 s each on 16 vCPUs (AMD EPYC, Intel Xeon).", "r²SCAN+rVV10 elastic constants in VASP, 6 runs (127 to 129 atoms): 1,340 to 2,786 s each on 16 vCPUs (AMD EPYC).", "HSE06 levels in VASP, 4 runs (127 to 129 atoms): 129 to 153 s each on 16 vCPUs (AMD EPYC, Intel Xeon).", "r²SCAN optical spectrum in VASP, 4 runs (127 to 129 atoms): 608 to 882 s each on 16 vCPUs (Intel Xeon).", "r²SCAN response to a field in VASP (again, by damped steps, as the Born charges had missed their sum rule), 2 runs (127 to 129 atoms): 3,590 to 7,255 s each on 16 vCPUs (AMD EPYC, Intel Xeon)."]}